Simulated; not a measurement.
{"property": "migration barrier of a dopant or an impurity", "host": "AlAs", "host_structure": "zinc-blende", "guest": "V", "defect": "interstitial V", "charge": 2, "unpaired_electrons": 3, "choice_of_charge": "A rough first look in r²SCAN tried the charges +4, +3, +2, +1 and 0, and set aside +3, for which it had no lowest form that held its carriers. This one was taken as the lowest of the rest over part of the gap. It needn't be the stable one at a given Fermi level.", "definition": "The highest point of the lowest path that was found on which the guest can travel without end in at least one direction, counted from the defect's lowest form (a form is a relaxed local minimum), at a fixed charge and spin. As for diffusion in equilibrium, the path needn't pass through that form, though a guest that starts there has to get out of it first. The guest may take a host atom's site while that atom stays beside it (within 3.3 Å for the lowest form, unless the path has a lower one, and about 4.7 Å on the way, or 0.3 Å more in the larger cell). It leaves out the energy to form the defect, and any trapping at others.", "method": "Plane-wave PAW DFT in our DFT code, on the host's r²SCAN lattice, with the supercell fixed and all atoms free. Forms were relaxed from many starts and joined by climbing-image elastic bands, in r²SCAN at 420 eV, in 64 sites with 2×2×2 k-points. The search then went on from its low forms and hops in 216 sites with one mean-value k-point. In all it took 96 relaxations and 39 bands in r²SCAN. r²SCAN's barrier is from single points on the deciding structures, at 520 eV with 2×2×2 k-points. HSE06's adds to each of those the change from r²SCAN to HSE06 in the 64-site cell, where both relaxed the forms and the bands. HSE06 had no search of its own. The number of unpaired electrons was held, and a path on which it changes could be lower. A charged cell has a uniform background, and no correction, which would nearly cancel in a barrier. There is no zero-point, thermal, spin–orbit or added dispersion term.", "known_errors": "Against measured barriers of interstitials, r²SCAN missed 13 in covalent semiconductors, mostly silicon, by 0.11 eV on average (at worst 0.75 too low); 5 of H, Li and He in TiO₂, SnO₂ and In₂O₃ by 0.42 eV on average (at worst 1.15 too low); and 10 loosely measured ones, most in nitrides, by 0.43 eV on average (at worst 1.15 too low). HSE06 did about as well. None was of a halogen or in HfO₂, ZrO₂ or Al₂O₃, and a measured barrier can include trapping or be along a harder direction. The search can miss a lower form or path. A second one, with other random starts and twice the effort, moved 3 of 97 barriers by over 0.1 eV. VASP, on the same structures, came within 0.02 eV of 18 r²SCAN barriers of closed-shell defects in hosts with a gap, on average, and 0.11 at worst.", "migration_barrier_eV": {"r2SCAN": 1.8, "HSE06": 1.8}, "r2SCAN_barrier_is_for_travel": "in all three dimensions", "directions": {"about": "These are r²SCAN's as relaxed, and those by extent count from form A. Directions and planes are in the conventional cell, and stand for their equivalents, which together may span more dimensions than one path does. All but the lowest had a lighter search, and so are upper bounds.", "r2SCAN_barriers_by_extent_of_travel_eV": {"in all three dimensions": 1.8}}, "path": {"about": "Structures and energies here are r²SCAN's as relaxed, before the final single points, and energies count from form A. A letter stands for all of a form's copies by symmetry, and a hop may be taken either way. Up to five of the lowest forms are listed, with those on the path. Other atoms than those named may lie well off their sites.", "forms": {"A": {"r2SCAN_energy_eV": 0.0, "is": "V between the sites. Nearest to the guest are 4 Al at 2.66 to 2.67 Å and 6 As at 2.79 to 2.80 Å."}, "B": {"r2SCAN_energy_eV": 0.78, "is": "V between the sites. Nearest to the guest are 4 As at 2.47 to 2.53 Å and 6 Al at 2.94 to 2.96 Å."}, "C": {"r2SCAN_energy_eV": 1.97, "is": "V on a site of Al, with a displaced Al atom 2.6 Å from it. Nearest to the guest are 4 As at 2.46 to 2.53 Å and 1 Al at 2.58 Å."}}, "hops": [{"hop": 1, "between": ["A", "B"], "largest_moves": "V by 2.5 Å", "r2SCAN_energies_along_it_eV": [0.0, 0.62, 1.8, 1.58, 1.04, 0.8], "is_the_highest": true, "its_moments_or_occupations_change_on_the_way": true}], "a_sequence_of_hops_that_repeats": [1, 1], "at_the_highest_saddle": "Nearest to the guest are 3 As at 2.41 to 2.54 Å and 3 Al at 2.58 to 2.64 Å."}, "other_spins_with_energies_over_this_lowest_form": [{"unpaired_electrons": 1, "lowest_form_eV": {"r2SCAN_in_the_smaller_cell": 0.79}, "top_of_its_path_eV": {"r2SCAN_in_the_smaller_cell": 2.4}}], "r2SCAN_as_relaxed_by_sites_in_the_supercell_eV": {"64": 1.81, "216": 1.8, "64, for the larger cell's form and saddle": 1.81}, "structures": {"about": "The cells are the host's r²SCAN ones. The atoms are those within 4.5 Å of the guest, in Å from it, as r²SCAN relaxed them. The saddle needn't lie beside the lowest form.", "space_group": "F-43m (216)", "conventional_cell_ang": [[5.678, 0.0, 0.0], [0.0, 5.678, 0.0], [0.0, 0.0, 5.678]], "supercell_ang": [[0.0, 0.0, 17.034], [17.034, 0.0, 0.0], [0.0, 17.034, 0.0]], "lowest_form": ["V 0.00 0.00 0.00", "Al -1.54 1.54 1.54", "Al -1.54 -1.54 -1.54", "Al 1.54 -1.54 1.54", "Al 1.54 1.54 -1.54", "As 0.00 2.79 0.00", "As 2.79 0.00 0.00", "As 0.00 0.00 -2.79", "As -2.79 0.00 0.00", "As 0.00 0.00 2.79", "As 0.00 -2.80 0.00"], "highest_saddle": ["V 0.00 0.00 0.00", "As -0.59 2.27 -0.54", "As -0.60 -0.66 2.36", "As 2.38 -0.68 -0.56", "Al 1.07 0.78 -2.21", "Al -2.26 0.81 1.06", "Al 0.95 -2.28 0.92", "As -0.54 -0.66 -3.36", "Al -1.97 -2.10 -1.93", "As -3.41 -0.67 -0.52", "As -0.55 -3.54 -0.53", "Al 0.90 3.65 0.93", "As 2.29 2.17 2.30", "Al 0.89 0.78 3.77", "Al 3.76 0.78 0.91"]}, "warnings_in_any_run_including_those_set_aside": {"cutoff_below_recommended": "The cutoff of 420 eV is below the recommended 500 eV.", "changed_orbitals": "An atom's p, d or f electrons moved to other orbitals or atoms between two SCF runs.", "neb_electronic_states": "The barrier may be based on energies from two different electronic states.", "neb_end_point": "The last end point is at least 0.138 eV higher than another geometry on the same side of the energy maximum, so the barrier from this end point is underestimated.", "unstable_start": "The SCF energy dropped by 0.429 eV from the starting state, which is more than expected.", "changed_spin": "The magnetic moment of an atom or the cell changed by 0.9 Bohr magnetons between two SCF runs."}, "run_times": ["a first look at one charge, with several r²SCAN relaxations side by side, in our DFT code (65 atoms): 1,518 s on 16 vCPUs (AMD EPYC).", "a stretch of the search, which is many r²SCAN relaxations and elastic bands, in our DFT code, 13 runs (65 atoms): 1,562 to 10,897 s each on 16 vCPUs (AMD EPYC, Intel Xeon).", "r²SCAN single point, in our DFT code, 6 runs (65 atoms): 55 to 173 s each on 16 vCPUs (AMD EPYC, Intel Xeon).", "a stretch of the search, which is many r²SCAN relaxations and elastic bands, in our DFT code (217 atoms): 4,338 s on 32 vCPUs (AMD EPYC).", "r²SCAN single point, at the higher cutoff and on the finer mesh, in our DFT code, 2 runs (217 atoms): 686 to 892 s each on 16 vCPUs (AMD EPYC).", "relaxations in r²SCAN and then in HSE06, in our DFT code (65 atoms): 494 s on 16 vCPUs (AMD EPYC).", "elastic bands in r²SCAN and then in HSE06, with their ends' relaxations, in our DFT code, 2 runs (65 atoms): 1,525 to 2,932 s each on 32 vCPUs (AMD EPYC, Intel Xeon).", "HSE06 single point, in our DFT code (65 atoms): 462 s on 16 vCPUs (AMD EPYC)."]}